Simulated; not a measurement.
{"formula": "CaZnFe(AsO4)2(O2)", "space_group": "P-1", "property": "relaxed structure and formation energy", "method": {"name": "r²SCAN+U (U = 2.5 eV on Fe)", "program": "dft", "known_error": "On oxides and halides with a U in our tests, it missed measured formation enthalpies by 0.03 eV per atom and volumes by 1% on average. Its competing phases and elements may have used any of our builds. Put on one zero, their energies agreed within 0.13 meV per atom in nine of ten, but about one magnetic run in fifty ended in another state."}, "notes": ["A learned potential took the relaxation's first steps, and DFT finished it. No distortion of lower symmetry was looked for, except any that an order of spins or orbitals brings, so the crystal may be unstable against one.", "The hull is built from a list of measured and predicted phases of these elements, in the same method. Most of those were relaxed by a learned potential and then loosely by DFT, which in a few left the potential's cell as it was.", "The energies of the metals with a U, and of O₂, F₂ and Cl₂, each have a shift that is fitted to measured formation enthalpies.", "A label such as O1 counts that element's sites, in the structure's order.", "Its gap is called direct or indirect in the zone of the magnetic cell, which is twice as large as the crystal's primitive cell and folds its bands.", "In our tests on oxides, the gap in r²SCAN with a U missed measured ones by 0.5 eV on average, and was about as often too wide as too narrow.", "r²SCAN+U can choose the wrong magnetic order, or give one to a crystal that really has none."], "caution": "Some of these results are doubtful; see the notes after them.", "values": {"formation_energy_eV_per_atom": -1.655, "energy_above_hull_meV_per_atom": 87, "band_gap_eV": 1.06, "gap_is_direct": true, "least_direct_gap_eV": 1.06, "density_g_per_cm3": 4.25, "volume_Å3_per_atom": 12.26, "magnetic_order": "antiferromagnetic", "kind_of_order_is_decided_in_this_method": false, "net_moment_μB_per_formula_unit": 0.0, "dimensions_of_bonding": 3, "is_polar": false, "nearest_neighbours_Å": {"O–O": 1.31, "As–O": 1.64, "Fe–O": 1.96, "Zn–O": 1.97, "Ca–O": 2.27}, "neighbours": {"Ca": "6 O (2 at 2.27, 2 at 2.49 and 2 at 2.61 Å) [CaO₆ octahedron, uneven bonds, angles 84 to 96°; 2 more O at 3.10 Å]", "Zn": "6 O (2 at 1.97, 2 at 2.10 and 2 at 2.24 Å) [ZnO₆ octahedron, uneven bonds, angles 76 to 104°]", "Fe": "6 O (2 at 1.96, 2 at 1.99 and 2 at 2.20 Å) [FeO₆ octahedron, uneven bonds, angles 79 to 101°]", "As": "4 O at 1.64 to 1.75 Å [AsO₄ tetrahedron, angles 107 to 113°]", "O1": "1 O at 1.31 Å, 1 Fe at 2.20 Å and 1 Zn at 2.24 Å", "O2": "1 As at 1.69 Å, 1 Zn at 1.97 Å (As–O–Zn 118°) and 1 Ca at 2.49 Å", "O3": "1 As at 1.64 Å and 1 Ca at 2.27 Å", "O4": "1 As at 1.75 Å, 1 Fe at 1.99 Å and 1 Zn at 2.10 Å", "O5": "1 As at 1.71 Å, 1 Fe at 1.96 Å (As–O–Fe 123°) and 1 Ca at 2.61 Å"}, "shortest_distances_of_other_pairs_Å": {"Zn–Fe": 3.24, "Ca–Fe": 3.89, "Ca–Zn": 3.89}, "lowest_mixture_of_other_formulas": [{"formula": "CaZn2(AsO4)2", "space_group": "P-1", "share_of_atoms": 0.433, "formation_energy_eV_per_atom": -1.957, "structure_is_by_analogy": true}, {"formula": "CaAs2O6", "space_group": "P-31m", "share_of_atoms": 0.3, "formation_energy_eV_per_atom": -2.034, "structure_is_from": "the Materials Project"}, {"formula": "Fe2O3", "space_group": "R-3c", "share_of_atoms": 0.167, "formation_energy_eV_per_atom": -1.703, "structure_is_from": "the Materials Project"}, {"formula": "O2", "share_of_atoms": 0.1}], "energy_above_that_mixture_meV_per_atom": 87}, "structure": {"cell": {"a": 5.194, "b": 5.26, "c": 7.41, "alpha": 73.62, "beta": 73.86, "gamma": 76.5}, "sites": [["Ca", "1a", 0, 0, 0], ["Zn", "1g", 0, 0.5, 0.5], ["Fe", "1f", 0.5, 0, 0.5], ["As", "2i", 0.4374, 0.4202, 0.7889], ["O", "2i", 0.0856, 0.0828, 0.4536], ["O", "2i", 0.221, 0.6653, 0.249], ["O", "2i", 0.2772, 0.2736, 1.0039], ["O", "2i", 0.3373, 0.3107, 0.6212], ["O", "2i", 0.3468, 0.7617, 0.7437]], "relaxed_in": "r²SCAN+U (U = 2.5 eV on Fe)", "before_relaxation": {"source": "a calculated one from the Alexandria database", "space_group": "P-1", "cell": {"a": 5.269, "b": 5.327, "c": 7.608, "alpha": 73.84, "beta": 74.11, "gamma": 76.84}, "sites": [["Ca", "1a", 0, 0, 0], ["Zn", "1g", 0, 0.5, 0.5], ["Fe", "1f", 0.5, 0, 0.5], ["As", "2i", 0.44, 0.4215, 0.7844], ["O", "2i", 0.0852, 0.0843, 0.4546], ["O", "2i", 0.2175, 0.6657, 0.2499], ["O", "2i", 0.2768, 0.2744, 0.9963], ["O", "2i", 0.3403, 0.3101, 0.617], ["O", "2i", 0.3511, 0.7645, 0.7417]]}}, "notes_on_the_results": {"notes": ["The formation energy is relative to fcc Ca, hcp Zn, Fe's fitted energy, black As (not its usual form) and O₂'s fitted energy.", "Another structure of this formula, one from the Materials Project in space group P-1 too but with its atoms arranged differently, lies 137 meV per atom above the crystal.", "The magnetic order is undecided, since the lowest states are too close to rank with confidence.", "The gap depends on the order: in r²SCAN+U and on the same k-points, another state, with a net moment of 1.0 μB per formula unit, has a gap that is 0.33 eV narrower.", "In its magnetic order, a distortion shifts atoms by up to 0.03 Å, which is averaged out in the structure that is given. Before that averaging, Fe has 6 O at 1.96 to 2.23 Å.", "Occupations of the d shells' natural orbitals, out of 1 for each spin, with U = 2.5 eV on Fe: Fe, majority 1.00 × 2, 0.99 × 3 and minority 0.27, 0.26, 0.10, 0.09, 0.05."]}, "run_times": {"relaxation_and_ground_state": ["The learned potential PET-OMat, first guess at the structure, which DFT may not use (15 atoms): 10 s on 4 vCPUs (AMD EPYC).", "r²SCAN+U single point, 31 runs: from 8 s (15 atoms, 60 k-points, spin-polarised) to 6.2 min (30 atoms, 144 k-points, spin-polarised) on 16 vCPUs, summing to 22 min.", "r²SCAN+U single point, 44 runs (spin-polarised, light settings): from 17 s (30 atoms, 20 k-points) to 2.9 min (30 atoms, 60 k-points) on 4 vCPUs (Intel Xeon), summing to 56 min.", "r²SCAN+U relaxation, 5 runs (spin-polarised): from 29 s (15 atoms, 120 k-points, 8 steps) to 98 s (30 atoms, 60 k-points, 6 steps) on 16 vCPUs, summing to 6.2 min.", "r²SCAN+U search for the lowest filling of the orbitals (15 atoms, 18 k-points, spin-polarised, light settings): 21 s on 4 vCPUs (AMD EPYC).", "r²SCAN+U single point with band energies, 2 runs (30 atoms, 144 k-points, spin-polarised): 3.1 min (bands at 111 k-points) and 3.2 min (bands at 46 k-points) on 16 vCPUs (Intel Xeon).", "Together these used 13 vCPU-hours."]}}